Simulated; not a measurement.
{"title": "H₂O forming from OH and a neighbouring OH, on bare tetragonal SrTiO₃(001), TiO₂-ended (after 2 HF)", "sort": "an anion's removal by a neighbour's proton", "process": "chemical etching, by neutral molecules or atoms in a vacuum, with no ions, light or solvent", "equation": "*OH + *OH → *O + H₂O(g)", "notation": "A star marks an atom that is bound to the rest of the solid, a dot a dangling bond, and (g) one molecule or atom in the gas.", "surface": "bare tetragonal SrTiO₃(001), TiO₂-ended. The surface had already been through *Ti + *O + HF(g) → *Ti–F + *O–H. Then came *Ti + *O + HF(g) → *Ti–F + *O–H. Each earlier step gave the lowest such product that a search found, whatever its barrier.", "series": [{"series": "An anion takes a neighbour's proton and leaves (the earlier steps: 2 × HF)", "what_changes": "the surface and its site", "here": "bare tetragonal SrTiO₃(001), TiO₂-ended; OH"}], "method": {"slab": "The slab was cut from the bulk crystal, with 5 planes, of which the lowest 2 are held. Its back is bare and relaxed. For this record DFT relaxed all but the 40 held atoms of the slab's 108 (Sr₁₆Ti₂₄H₂O₆₄F₂), in a periodic cell of 11.00 by 11.00 Å at 90° (1.21 nm²) that is 22.5 Å high.", "dft": "Plane-wave PAW DFT, with a cutoff of 570 eV (around which the plane waves fade out), a 2×2 mesh of k-points shifted from Γ by 0.5 and 0.5 of a step, Gaussian smearing of 0.01 eV and a dipole correction. Each gas is one molecule in a box, at the same cutoff. Structures were converged on r²SCAN+rVV10's own forces, to 0.03 eV/Å unless a doubt says otherwise, by our optimiser, in which a learned potential only chooses the next point. Each energy is then a single point with a search for lower electronic states, magnetic ones included. The values in HSE06-D3(BJ), rev-vdW-DF2, RPBE and ωB97M-V are such single points on r²SCAN+rVV10's structures, and not those methods' own minima or saddles. RPBE has no dispersion term, so can put a state that dispersion binds, as it does a large adsorbed molecule, far too high.", "search": "Paths were searched with the potential PET-MAD (PET-MAD-S 1.6, learned from r²SCAN without spin), with D3(BJ) added. From 2 choices of reacting atoms it relaxed 103 poses with the bonds half made, tried to climb from 9 of them to saddles, and drove the bonds from 10 other starts, and found 19 paths, repeats included. 4 of the lowest paths were then tried in DFT. The record gives the lowest, preferring those without side reactions. Each saddle has a negative curvature in DFT, and was followed down on both sides. A lower path, or another reaction altogether, may exist. Beside those counts, a second search from 27 new starts, with another learned potential, offered DFT one further path. The lowest product was also sought by a second search, from new starts.", "zero_point_terms": "They are harmonic, from the vibrations of 19 atoms at and around the reacting bonds, with all the others held.", "warnings": "The optimiser's points go through the program's interface for dynamics, which can warn of a trajectory's energy whenever the search jumps to an unrelated structure. A real change of electronic state at a given structure shows against its single point, and is then listed as a doubt."}, "known_errors": ["This sort of step hasn't been checked against measurements. Where 17 saddles from the same search were set against experiments, mostly for small molecules on silicon and metals, r²SCAN+rVV10's energy from the gas was off by 0.38 eV on average (70% of their mean size), and too low in 16.", "In a random 44 steps with a whole barrier, a harder search from another seed moved that by a mean 0.04 eV (3%), and lowered no highest saddle by over 0.05 eV, but in two it found only a barrier 0.3 or 0.5 eV (5 or 48%) higher. Of eight with a partial or stray path, it lowered one by 1.05 eV (75% of those barriers' mean). Of 11 with no barrier, it gave a saddle in one. ", "Energies are electronic ones, extrapolated to no smearing, with no zero-point, thermal or entropy terms and no spin–orbit coupling. They hold for this slab and coverage, and the slab's size wasn't varied for this case.", "A surface that earlier steps prepared may not be in its lowest form. "], "doubts": ["This slab is the plain cut of the crystal's low-temperature form, and leaves out any reconstruction of the real face."], "reacting_bonds": {"mechanism_searched": "A proton moves from OH to OH, which leaves as H₂O.", "site_and_mechanism": "directly", "bonds_to_form": ["O89–H108"], "bonds_to_break": ["O99–H108"], "bonds_free_to_break_or_stay": ["O89–Sr65", "O89–Sr69", "O89–Ti81", "O89–Ti85"]}, "outcome": "One saddle was found on the path. The step's largest rise is from the surface before the step to the products apart. Once what leaves is taken away, F105 moves by 3.0 Å and bonds to Ti85, Sr69 and Sr65. No path with both motions was calculated, and one may rise higher.", "values": [{"quantity": "barrier", "definition": "The energy of the saddle less that of the surface before the step.", "eV": {"r²SCAN+rVV10": 0.89, "HSE06-D3(BJ)": 0.92, "rev-vdW-DF2": 0.78, "RPBE": 0.76, "ωB97M-V": 1.02}, "agreement": "The slab's 4 methods with dispersion span 0.24 eV, or 27% of r²SCAN+rVV10's value.", "zero_point_term_to_add_eV": {"r²SCAN+rVV10": -0.08}}, {"quantity": "reverse barrier", "definition": "The energy of the saddle less that of the path's end.", "eV": {"r²SCAN+rVV10": 0.11, "HSE06-D3(BJ)": 0.09, "rev-vdW-DF2": 0.1, "RPBE": 0.14, "ωB97M-V": 0.17}, "agreement": "The slab's 4 methods with dispersion span 0.08 eV, or 73% of r²SCAN+rVV10's value.", "zero_point_term_to_add_eV": {"r²SCAN+rVV10": -0.08}}, {"quantity": "largest rise", "definition": "Each method's own largest rise from one state to a later one, between the reactants and the products, among the states that it calculated. In r²SCAN+rVV10 it's from the surface before the step to the products apart.", "eV": {"r²SCAN+rVV10": 1.33, "HSE06-D3(BJ)": 1.38, "rev-vdW-DF2": 1.09, "RPBE": 0.76, "ωB97M-V": 1.38}, "agreement": "The slab's 4 methods with dispersion span 0.29 eV, or 22% of r²SCAN+rVV10's value.", "zero_point_term_to_add_eV": {"r²SCAN+rVV10": -0.12}}, {"quantity": "reaction energy", "definition": "The energy of the products apart less that of the surface before the step. It's negative where the step releases energy. The surface after was relaxed from this path's end, and may not be in its lowest form.", "eV": {"r²SCAN+rVV10": 1.33, "HSE06-D3(BJ)": 1.38, "rev-vdW-DF2": 1.09, "RPBE": 0.55, "ωB97M-V": 1.38}, "agreement": "The slab's 4 methods with dispersion agree on the sign, and span 0.29 eV, or 22% of r²SCAN+rVV10's value. RPBE, without dispersion, has the same sign as r²SCAN+rVV10.", "zero_point_term_to_add_eV": {"r²SCAN+rVV10": -0.12}}, {"quantity": "reaction energy before anything leaves", "definition": "The energy of the path's end less that of the surface before the step.", "eV": {"r²SCAN+rVV10": 0.79, "HSE06-D3(BJ)": 0.82, "rev-vdW-DF2": 0.68, "RPBE": 0.63, "ωB97M-V": 0.85}, "agreement": "The slab's 4 methods with dispersion agree on the sign, and span 0.17 eV, or 22% of r²SCAN+rVV10's value. RPBE, without dispersion, has the same sign as r²SCAN+rVV10.", "zero_point_term_to_add_eV": {"r²SCAN+rVV10": 0.01}}, {"quantity": "desorption energy of what leaves", "definition": "The energy of the products apart less that of the path's end. It includes the surface's relaxation afterwards, and no barrier to it was searched for.", "eV": {"r²SCAN+rVV10": 0.54, "HSE06-D3(BJ)": 0.56, "rev-vdW-DF2": 0.41, "RPBE": -0.07, "ωB97M-V": 0.53}, "agreement": "The slab's 4 methods with dispersion agree on the sign, and span 0.15 eV, or 28% of r²SCAN+rVV10's value. RPBE, without dispersion, has the opposite sign to r²SCAN+rVV10.", "zero_point_term_to_add_eV": {"r²SCAN+rVV10": -0.12}}], "rate_constants": {"about": "log₁₀ of rates in s⁻¹ over one saddle at one site, by harmonic transition-state theory. Each takes its method's energies, and r²SCAN+rVV10's quantum vibrations of the atoms that the zero-point terms cover, with those under 50 cm⁻¹ raised to that. The spread is that of the methods with dispersion. It isn't the whole error, since tunnelling, other paths, anharmonic motion and the other atoms' entropy are left out. None is given where a barrier is too low for the theory, or from a molecule that the method binds by under 3kT. They haven't been checked against measurements, and aren't rates of growth or etching.", "tables": [{"of": "From the surface before the step over the saddle. The products lie above this saddle, so the whole step can be far slower.", "rates": [{"celsius": 25, "log10_per_second": {"r²SCAN+rVV10": -1.2, "HSE06-D3(BJ)": -1.5, "rev-vdW-DF2": 0.8, "RPBE": 1.0, "ωB97M-V": -3.2}, "spread_in_decades": 4.0}, {"celsius": 250, "log10_per_second": {"r²SCAN+rVV10": 4.8, "HSE06-D3(BJ)": 4.6, "rev-vdW-DF2": 6.0, "RPBE": 6.1, "ωB97M-V": 3.7}, "spread_in_decades": 2.3}, {"celsius": 600, "log10_per_second": {"r²SCAN+rVV10": 8.0, "HSE06-D3(BJ)": 7.9, "rev-vdW-DF2": 8.7, "RPBE": 8.7, "ωB97M-V": 7.3}, "spread_in_decades": 1.4}]}, {"of": "Backwards from the path's end over the saddle.", "rates": [{"celsius": 25, "log10_per_second": {"r²SCAN+rVV10": null, "HSE06-D3(BJ)": null, "rev-vdW-DF2": null, "RPBE": null, "ωB97M-V": 11.1}}, {"celsius": 250, "log10_per_second": {"r²SCAN+rVV10": null, "HSE06-D3(BJ)": null, "rev-vdW-DF2": null, "RPBE": null, "ωB97M-V": 11.7}}, {"celsius": 600, "log10_per_second": {"r²SCAN+rVV10": null, "HSE06-D3(BJ)": null, "rev-vdW-DF2": null, "RPBE": null, "ωB97M-V": 12.0}}]}]}, "notes": ["A separate search over sites and conformers found no product of this equation alone that lies more than 0.05 eV below this path's."], "states": {"about": "All of these are r²SCAN+rVV10's, unless a key names another method. An atom's number is its place in the cell, and a bonded neighbour is any atom within about 1.3 times the sum of the covalent radii, which at a saddle can be a mere contact. Energies count from the surface before the step, with any arriving gas far away. An imaginary wavenumber is from DFT's curvature along a direction that the optimiser's model gave, so its size is a lower limit. Stiff vibrations are the harmonic ones above 1300 cm⁻¹, of the atoms around the reacting bonds alone. A slab's gap and edges are those of the whole thin slab at its k-points, surface states and underside included, so they aren't the material's own. Those points omit Γ, so they can overstate even the slab's gap, and serve only to compare states. Where a molecule has no bound empty level, its LUMO is a state of its box. The dipole is the whole cell's, and is positive where its positive end is on top.", "in_order": [{"state": "the surface before the step", "is": "a minimum", "energy_eV": 0.0, "lengths_Å": {"O89–H108": 2.37, "O99–H108": 0.97, "O89–Sr65": 2.62, "O89–Sr69": 2.8, "O89–Ti81": 2.15, "O89–Ti85": 2.17}, "stiff_vibrations_per_cm": [3686, 3724], "bonded_neighbours_Å": {"Sr65": "12 O at 2.59 to 2.98", "Sr69": "12 O at 2.59 to 2.99", "Ti81": "F105 1.79, O93 1.84, O101 1.84, O97 2.13, O77 2.13, O89 2.15", "Ti85": "O96 1.80, O102 1.84, O73 2.11, O89 2.17, O99 2.18, F107 1.80", "O89": "H106 0.97, Ti81 2.15, Ti85 2.17, Sr65 2.62, Sr69 2.80", "O99": "H108 0.97, Ti83 2.10, Ti85 2.18, Sr69 2.72, Sr67 3.04", "H108": "O99 0.97"}, "bader_charges_e": {"Sr65": 1.62, "Sr69": 1.63, "Ti81": 2.36, "Ti85": 2.35, "O89": -1.31, "O99": -1.29, "H108": 0.59}, "gap_eV": {"r²SCAN+rVV10": 1.85, "HSE06-D3(BJ)": 3.01}, "band_edges_from_the_vacuum_eV": {"r²SCAN+rVV10": {"highest_filled": -6.31, "lowest_empty": -4.46}, "HSE06-D3(BJ)": {"highest_filled": -7.04, "lowest_empty": -4.03}}, "dipole_e_Å": -0.44}, {"state": "the path's start", "is": "a minimum", "energy_eV": 0.02, "lengths_Å": {"O89–H108": 2.34, "O99–H108": 0.97, "O89–Sr65": 2.67, "O89–Sr69": 2.7, "O89–Ti81": 2.16, "O89–Ti85": 2.15}}, {"state": "the saddle", "is": "a saddle", "energy_eV": 0.89, "lengths_Å": {"O89–H108": 1.09, "O99–H108": 1.41, "O89–Sr65": 3.28, "O89–Sr69": 2.92, "O89–Ti81": 2.36, "O89–Ti85": 2.23}, "angles_deg": {"O99–H108–O89": 147, "Sr65–O89–H108": 126, "Sr69–O89–H108": 62, "Ti81–O89–H108": 129, "Ti85–O89–H108": 73}, "imaginary_wavenumber_per_cm": 409, "stiff_vibrations_per_cm": [1602, 1840, 3661], "bonded_neighbours_Å": {"Sr65": "11 O at 2.59 to 2.95", "Sr69": "12 O at 2.61 to 2.92", "Ti81": "O93 1.79, O97 1.85, O101 2.06, O77 2.11, O89 2.36, F105 1.81", "Ti85": "O96 1.78, O102 1.81, O73 2.17, O99 2.17, O89 2.23, F107 1.80", "O89": "H106 0.97, H108 1.09, Ti85 2.23, Ti81 2.36, Sr69 2.92", "O99": "Ti83 1.91, Ti85 2.17, Sr69 2.70, Sr67 2.86", "H108": "O89 1.09"}, "bader_charges_e": {"Sr65": 1.62, "Sr69": 1.62, "Ti81": 2.34, "Ti85": 2.33, "O89": -1.29, "O99": -1.29, "H108": 0.62}, "gap_eV": {"r²SCAN+rVV10": 1.83, "HSE06-D3(BJ)": 2.99}, "dipole_e_Å": -0.43}, {"state": "the path's end", "is": "a minimum", "energy_eV": 0.79, "lengths_Å": {"O89–H108": 0.98, "O99–H108": 2.32, "O89–Sr65": 3.25, "O89–Sr69": 3.12, "O89–Ti81": 2.31, "O89–Ti85": 2.32}, "stiff_vibrations_per_cm": [1623, 3592, 3694], "bonded_neighbours_Å": {"Sr65": "11 O at 2.59 to 2.95", "Sr69": "12 O at 2.59 to 3.12", "Ti81": "O93 1.79, O97 1.84, O101 2.06, O77 2.14, O89 2.31, F105 1.81", "Ti85": "O96 1.78, O102 1.84, O99 2.06, O73 2.14, O89 2.32, F107 1.81", "O89": "H106 0.97, H108 0.98, Ti81 2.31, Ti85 2.32, Sr69 3.12", "O99": "Ti83 1.86, Ti85 2.06, Sr69 2.66, Sr67 2.73", "H108": "O89 0.98"}, "bader_charges_e": {"Sr65": 1.62, "Sr69": 1.62, "Ti81": 2.33, "Ti85": 2.33, "O89": -1.25, "O99": -1.26, "H108": 0.64}, "gap_eV": {"r²SCAN+rVV10": 1.82, "HSE06-D3(BJ)": 2.98}, "dipole_e_Å": -0.36}, {"state": "the surface after the step", "is": "a minimum", "bonded_neighbours_Å": {"Sr65": "11 O at 2.56 to 3.05, F105 2.64", "Sr69": "F105 2.56, 11 O at 2.59 to 3.00", "Ti81": "O93 1.81, O97 1.83, O77 1.84, O101 2.01, F105 2.11", "Ti85": "F107 1.78, F105 2.17, O96 1.82, O102 1.86, O99 2.08, O73 2.18", "O99": "Ti83 1.83, Ti85 2.08, Sr69 2.59, Sr67 2.64"}, "bader_charges_e": {"Sr65": 1.63, "Sr69": 1.63, "Ti81": 2.28, "Ti85": 2.37, "O99": -1.23}, "gap_eV": {"r²SCAN+rVV10": 1.87, "HSE06-D3(BJ)": 3.03}, "band_edges_from_the_vacuum_eV": {"r²SCAN+rVV10": {"highest_filled": -6.07, "lowest_empty": -4.2}, "HSE06-D3(BJ)": {"highest_filled": -6.77, "lowest_empty": -3.75}}, "dipole_e_Å": -0.29, "other_bonds_since_the_reactants": "Sr65–F105, Sr69–F105 and Ti85–F105 formed"}, {"state": "the leaving gas", "is": "a molecule of H₂O", "lengths_Å": {"O89–H108": 0.96}, "stiff_vibrations_per_cm": [1643, 3811, 3912], "bonded_neighbours_Å": {"O89": "H106 0.96, H108 0.96", "H108": "O89 0.96"}, "bader_charges_e": {"O89": -1.14, "H108": 0.57}, "homo_lumo_gap_eV": {"r²SCAN+rVV10": 7.22, "HSE06-D3(BJ)": 7.97}}]}, "structures": {"about": "Positions in Å of the reacting groups and the atoms that hold them, with the vacuum along +z. The minima and saddles are r²SCAN+rVV10's. The slab is periodic in its plane, so two bonded atoms may be printed a cell apart.", "the path's start": "Sr65 2.71 0.02 12.00; Sr67 -2.76 -0.03 11.91; Sr69 0.05 2.68 11.98; O73 -0.03 0.11 11.89; O77 2.72 2.71 11.84; Ti81 2.97 2.83 13.94; Ti83 -2.90 2.80 13.68; Ti85 -0.02 -0.27 13.95; O89 1.39 1.35 13.90; O93 4.17 4.18 13.66; O96 -1.44 -1.36 13.69; O97 4.18 1.43 13.72; O99 -1.32 1.52 14.05; O101 1.37 4.17 13.68; O102 1.35 -1.43 13.66; F105 2.74 2.78 15.72; H106 1.50 1.27 14.87; F107 0.11 -0.08 15.74; H108 -0.73 2.05 14.60", "the saddle": "Sr65 2.72 -0.01 11.95; Sr67 -2.75 -0.02 11.92; Sr69 0.01 2.74 11.84; O73 0.06 0.13 11.88; O77 2.64 2.67 11.87; Ti81 2.97 2.90 13.94; Ti83 -2.77 2.70 13.69; Ti85 -0.11 -0.32 14.00; O89 1.06 1.56 14.30; O93 4.19 4.17 13.64; O96 -1.45 -1.42 13.60; O97 4.05 1.41 13.72; O99 -1.30 1.49 13.86; O101 1.39 4.20 13.67; O102 1.36 -1.33 13.71; F105 2.78 2.86 15.74; H106 1.30 1.55 15.24; F107 -0.15 -0.26 15.80; H108 0.00 1.84 14.27", "the path's end": "Sr65 2.72 -0.01 11.95; Sr67 -2.77 -0.03 11.90; Sr69 0.00 2.72 11.86; O73 0.08 0.13 11.87; O77 2.63 2.68 11.88; Ti81 3.02 2.93 13.97; Ti83 -2.74 2.66 13.68; Ti85 -0.17 -0.26 13.96; O89 1.27 1.50 14.44; O93 4.20 4.21 13.59; O96 -1.45 -1.44 13.60; O97 4.06 1.42 13.73; O99 -1.35 1.42 13.74; O101 1.37 4.13 13.73; O102 1.34 -1.29 13.73; F105 2.94 2.97 15.77; H106 1.64 1.11 15.25; F107 -0.20 -0.16 15.77; H108 0.61 2.14 14.75"}, "run_times": ["search for the lowest product with the learned potential PET-MAD and D3(BJ), 3 runs (106 to 108 atoms): 331 to 491 s each on 16 vCPUs (AMD EPYC, Intel Xeon).", "r²SCAN+rVV10 relaxation, with the learned potential PET-MAD choosing the steps, 14 runs (104 to 108 atoms): 68 to 479 s each on 16 vCPUs (AMD EPYC, Intel Xeon, Intel Xeon 6975P-C).", "r²SCAN+rVV10 single point, with a search for lower electronic states, 18 runs (104 to 108 atoms): 213 to 646 s each on 16 vCPUs (AMD EPYC, AMD EPYC 9755, Intel Xeon, Intel Xeon Platinum 8488C).", "r²SCAN+rVV10 relaxation of a molecule in the DFT code, with the learned potential PET-MAD choosing the steps, 2 runs (2 to 3 atoms): 11 to 22 s each on 8 vCPUs (AMD EPYC).", "r²SCAN+rVV10 single point of a molecule in the DFT code, with a search for lower electronic states, 2 runs (2 to 3 atoms): 17 to 24 s each on 8 vCPUs (AMD EPYC).", "relaxations with the learned potential PET-MAD and D3(BJ), 2 runs (105 to 108 atoms): 83 to 238 s each on 8 vCPUs (AMD EPYC, Intel Xeon).", "search for the step's paths with the learned potential PET-MAD and D3(BJ) (108 atoms): 985 s on 16 vCPUs (AMD EPYC).", "starts for a second search with the learned potential PET-MAD and D3(BJ) (108 atoms): 274 s on 8 vCPUs (Intel Xeon).", "searches for saddles and their ends with a learned potential, and not DFT (108 atoms): 18 s on one shared H100.", "single points on a second search's paths with the learned potential PET-MAD and D3(BJ) (108 atoms): 55 s on 4 vCPUs (Intel Xeon).", "r²SCAN+rVV10 search for saddles and their ends in the DFT code, with the learned potential PET-MAD choosing the steps (108 atoms): 2,356 s on 16 vCPUs (Intel Xeon).", "first guesses at the step's saddles with the learned potential PET-MAD and D3(BJ) (108 atoms): 298 s on 16 vCPUs (Intel Xeon).", "relaxations with a learned potential, and not DFT (105 atoms): 12 s on one shared H100.", "checks of the proposed structures with the learned potential PET-MAD and D3(BJ) (108 atoms): 72 s on 8 vCPUs (AMD EPYC).", "rev-vdW-DF2 single point of a molecule in the DFT code, with a search for lower electronic states (3 atoms): 21 s on 8 vCPUs (Intel Xeon).", "RPBE single point of a molecule in the DFT code, with a search for lower electronic states (3 atoms): 12 s on 8 vCPUs (Intel Xeon).", "HSE06-D3(BJ) single point of a molecule in the DFT code, with a search for lower electronic states (3 atoms): 29 s on 8 vCPUs (AMD EPYC).", "ωB97M-V single point of a molecule in the DFT code, with a search for lower electronic states (3 atoms): 60 s on 8 vCPUs (AMD EPYC).", "rev-vdW-DF2 single point, with a search for lower electronic states (108 atoms): 254 s on 16 vCPUs (Intel Xeon).", "RPBE single point, with a search for lower electronic states (108 atoms): 120 s on 16 vCPUs (AMD EPYC).", "HSE06-D3(BJ) single point, with a search for lower electronic states (108 atoms): 32 s on one H100.", "ωB97M-V single point, with a search for lower electronic states (108 atoms): 71 s on one H100.", "rev-vdW-DF2 single points on 3 structures in the DFT code, with a search for lower electronic states (108 atoms): 566 s on 16 vCPUs (AMD EPYC).", "RPBE single points on 3 structures in the DFT code, with a search for lower electronic states (108 atoms): 559 s on 16 vCPUs (Intel Xeon).", "HSE06-D3(BJ) single points on 3 structures in the DFT code, with a search for lower electronic states (108 atoms): 87 s on one H100.", "ωB97M-V single points on 3 structures in the DFT code, with a search for lower electronic states (108 atoms): 229 s on one H100.", "r²SCAN+rVV10 force constants by finite differences in the DFT code, 4 runs (105 to 108 atoms): 1,839 to 3,702 s each on 16 vCPUs (AMD EPYC).", "r²SCAN+rVV10 force constants by finite differences in the DFT code (3 atoms): 140 s on 8 vCPUs (Intel Xeon)."]}